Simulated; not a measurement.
{"formula": "Fe2MnGa", "space_group": "Fm-3m", "property": "relaxed structure and ground state", "method": {"name": "vdW-DF2", "program": "VASP 6.6.1", "in_general": "The crystal is relaxed with density functional theory in VASP, a plane-wave PAW code, using vdW-DF2, a nonlocal van der Waals functional, with spin. DFT starts from a learned potential's guess (PET-MAD or PET-OMat) where that lies near the starting structure, and from the starting structure too where the guess goes far. A few collinear magnetic orders are tried wherever a moment survives, and the relaxation keeps the starting symmetry unless such an order lowers it. All this is at 0 K, for perfectly ordered crystals, without zero-point energy, spin–orbit coupling or a Hubbard U. VASP gives the energies, forces and stresses, and our own optimiser moves the atoms and the cell, with the stress corrected for the finite cutoff.", "caveats": ["This functional's exchange is a GGA's, which makes a magnetic insulator's gap far too narrow, or closes it. In our test rev-vdW-DF2 gave NiCl₂ 1.0 eV, where HSE06 gave 4.2."]}, "notes": ["This functional's exchange is a GGA's, which makes a magnetic insulator's gap far too narrow, or closes it. In our test rev-vdW-DF2 gave NiCl₂ 1.0 eV, where HSE06 gave 4.2."], "caution": "Some of these results are doubtful; see the notes after them.", "values": {"volume_Å3_per_atom": 12.25, "density_g_per_cm3": 8.01, "formation_energy_eV_per_atom": 0.046, "band_gap_eV": 0.0, "magnetic_order": "antiferromagnetic", "net_spin_moment_μB_per_formula_unit": 0.0, "largest_atomic_spin_moment_μB": 2.29}, "structure": {"cell": {"a": 5.809}, "sites": [["Fe", "8c", 0.25, 0.25, 0.25], ["Mn", "4a", 0, 0, 0], ["Ga", "4b", 0.5, 0.5, 0.5]], "relaxed_in": "vdW-DF2", "starting_structure": "a calculated one from the Materials Project", "before_relaxation": {"space_group": "Fm-3m", "cell": {"a": 5.693}, "sites": [["Fe", "8c", 0.25, 0.25, 0.25], ["Mn", "4a", 0, 0, 0], ["Ga", "4b", 0.5, 0.5, 0.5]]}}, "notes_on_the_results": {"notes": ["Relaxed Fe₂MnGa: space group Fm-3m, 4 atoms in the primitive cell, 12.25 Å³ per atom, 8.01 g/cm³", "Neighbours: Fe has 4 Mn at 2.52 Å, 4 Ga at 2.52 Å and 6 Fe at 2.90 Å. Mn has 8 Fe at 2.52 Å and 6 Ga at 2.90 Å. Ga has 8 Fe at 2.52 Å and 6 Mn at 2.90 Å.", "Formation energy: 0.046 eV per atom, from ferromagnetic bcc Fe (space group Im-3m), antiferromagnetic γ-Mn (space group I4/mmm, not its usual form) and α-Ga (space group Cmce).", "Magnetism: antiferromagnetic, with no net moment. Spins are opposed in half of the Mn–Mn pairs at 4.11 Å and in all at 5.81 Å. The spins form alternating (111) layers, 3.4 Å apart. The moments within atomic spheres, whose radii are about 0.4 of each atom's shortest bond and so grow with it, are Fe ±0.16, Mn ±2.29 μB.", "This is the lowest state found from 13 collinear starts. On the structure relaxed from parallel spins, rougher runs with fewer k-points give the states these energies in meV per Mn, by the share of Mn–Mn pairs that are opposed: 2/3 at 4.11 Å, −18.3; this order (half at 4.11 Å), −18.2; parallel, 0; no moments, +737. With each relaxed and with the full k-points, this state lies 18.0 meV per Mn below parallel spins. The order that is lowest in the list has no final run to set against this one, so the pattern of the opposed spins is in doubt.", "Band gap (vdW-DF2): none, so it is a metal. The density of states at the Fermi level, averaged over about 0.1 eV, is 0.37 per eV per atom."], "on_the_method": {"caveats": ["The order that is lowest in the list has no final run to set against this one, so the pattern of the opposed spins is in doubt."]}}, "run_times": {"this_calculation": ["The learned potential PET-OMat, first guess at the structure, which DFT may not use (4 atoms): 9 s on 4 vCPUs (AMD EPYC).", "VASP, vdW-DF2 single point, 17 runs: from 26 s (4 atoms, 432 k-points, spin-polarised, light settings) to 8.9 min (8 atoms, 1,372 k-points, spin-polarised) on 16 vCPUs, summing to 41 min.", "The learned potential PET-OMat, finite-difference Hessian to precondition DFT's relaxation, 5 runs: from 8 s (4 atoms) to 9 s (8 atoms) on 4 vCPUs (Intel Xeon), summing to 43 s.", "VASP, vdW-DF2 relaxation, 6 runs (spin-polarised): from 2.0 min (4 atoms, 7×7×7 k-mesh, 3 steps) to 22 min (8 atoms, 1,372 k-points, 4 steps) on 16 vCPUs, summing to 40 min.", "VASP, vdW-DF2 single point with band energies (8 atoms, 1,372 k-points, bands at 150 k-points, spin-polarised): 12 min on 16 vCPUs (AMD EPYC).", "Together these used 25 vCPU-hours."]}}